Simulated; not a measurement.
{"formula": "Sr3ZnGa3", "space_group": "C2/m", "property": "plasma frequency and Fermi velocity", "method": {"name": "r²SCAN", "program": "The DFT code and BoltzTraP2 26.3.1", "known_error": "In our tests on 28 metals, its plasma frequencies missed the measured ones by 13% in the median and were mostly too high, most of all in the magnets Fe and FeSn, at 1.7 and 2.6 times the measured."}, "notes": ["BoltzTraP2 interpolated the bands from 2881 irreducible k-points. The sums over the Fermi surface are at 300 K, without spin–orbit coupling. The plasma frequency is Drude's, unscreened. All electrons are taken to have one mean free path λ, which isn't calculated. Correlations that make electrons heavier are left out."], "structure": {"cell": {"a": 11.262, "b": 4.737, "c": 15.508, "beta": 110.27}, "sites": [["Sr", "4i", 0.0281, 0, 0.2679], ["Sr", "4i", 0.1822, 0, 0.5772], ["Sr", "4i", 0.3339, 0, 0.8881], ["Zn", "4i", 0.3628, 0, 0.107], ["Ga", "4i", 0.0846, 0, 0.9583], ["Ga", "4i", 0.3272, 0, 0.269], ["Ga", "4i", 0.482, 0, 0.5786]], "relaxed_in": "r²SCAN", "starting_structure": "a calculated one from the Alexandria database"}, "values": {"plasma_frequency_eV": 2.59, "rms_fermi_velocity_1e5_m_per_s": 3.27, "resistivity_times_mean_free_path_1e-16_ohm_m2": 26.0, "lowest_plasma_frequency_eV": 1.94, "highest_plasma_frequency_eV": 3.39, "resistivity_times_mean_free_path_along_best_axis_1e-16_ohm_m2": 15.8, "resistivity_times_mean_free_path_along_worst_axis_1e-16_ohm_m2": 43.8}, "ground_state": {"method": "r²SCAN", "program": "dft", "energy_above_hull_meV_per_atom": 33, "magnetic_order": "none"}, "notes_on_the_results": {"notes": ["The plasma frequency is 3.39 eV along b, 2.21 at 10° from c and 1.94 at 10° from the normal to the bc plane, with a root mean square of 2.59. On their own k-mesh, these sums have 0.67 states per eV and atom at the Fermi level.", "The resistivity times λ is 15.8 × 10⁻¹⁶ Ω m² along b, 34.0 at 4° from the normal to the ab plane and 43.8 at 4° from a, with a harmonic mean of 26.0."]}, "run_times": {"this_property": ["r²SCAN single point with band energies, 10 runs (14 atoms, 144 k-points): from 17 s (bands at 64 k-points) to 90 s (bands at 1,440 k-points) on 16 vCPUs (AMD EPYC), summing to 9.4 min.", "BoltzTraP2, band interpolation and Boltzmann transport, 5 runs (14 atoms, 8 bands): from 2 s (195 irreducible k-points) to 46 s (2,881 irreducible k-points) on 4 vCPUs (AMD EPYC), summing to 63 s.", "Together these used 2.6 vCPU-hours."]}}